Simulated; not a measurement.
{"film": "amorphous La₂O₃", "guest": "Ag", "charge": "+1", "method": "Plane-wave PAW DFT in our DFT code, at Γ, in fixed periodic cells with one added atom of the guest. Many starts were proposed by a learned potential, and r²SCAN found every structure here, with a cutoff of 330 eV, coarse grids and a held total spin. Energies are single points at those structures, with a free spin and the program's search for lower electronic states, in r²SCAN, r²SCAN+rVV10 and PBEsol at 570 eV, and in HSE06 and DD-PBE0 at 510 eV. (The cutoffs are smooth, and the program's warnings quote their upper ends, 10% higher.) Another method may prefer another site, spin or path than r²SCAN's. DD-PBE0 is PBE0 with 1/ε∞ of exact exchange, here 0.24. A full shell with a wide gap was tested for a magnetic state only in r²SCAN. There is no spin–orbit coupling, and no thermal or zero-point term. A cell's highest filled and lowest empty Kohn–Sham levels are given where they lie at the guest, shifted for its images, which can put them outside the gap.", "cells": "The film is modelled by 6 periodic cells, with no surface, which were chosen from 9 for a low energy and a wide gap. First the learned potential PET-MAD-S 1.6 quenched them from the melt at a median rate of about 400 K/ps, with springs to keep hot anions from pairing. r²SCAN, in an earlier build of our DFT code, then aged each by keeping whichever of over 100 local disturbances lowered it, and r²SCAN+rVV10 relaxed it to zero stress. This record uses 2 of them. Cell 2 is left out, as its film partly crystallised during the searches.", "check_against_measurements": "This film and charge haven't been checked. In the method's main check, which it missed, singly charged ions' barriers in SiO₂ and As₂Se₃ were about a quarter too low. Six looser comparisons were from 56% too low to 31% too high, and four disputed or doubtful measurements were missed by factors of 2 to 9.", "known_errors": "Cells' barriers scatter by a median 21% of their mean. A missed chain leaves a barrier too high, and a missed site too low. Searched twice as hard from another seed, 11 barriers under 2.8 eV moved by a mean of 7% (37% at worst). Higher ones are usually too high: 11 moved by a mean of 12% (39% at worst), mostly downwards. The RPA, at r²SCAN's structures, differed from 113 full shells' barriers by a mean of 4%, and VASP's r²SCAN from 14 barriers by 1%. In cells four times as large, 9 barriers at charge +1 moved by a mean of 1.4%, and 3 other saddles weren't found again. Real films have rarer and deeper traps, and other defects, than a few small cells do.", "film_alone": {"atoms_in_a_cell": {"La": 42, "O": 63}, "density_g_per_cm3": 6.2, "r²SCAN_permittivity_at_Γ_as_a_median_of_three_cells": {"static": 26.45, "optical": 4.24}, "gap_at_Γ_eV": {"r²SCAN": 3.77, "r²SCAN+rVV10": 3.68, "PBEsol": 3.3, "HSE06": 4.79, "DD-PBE0": 5.44}}, "definitions": "A cell's barrier is the highest top on the lowest chain of hops found that takes the guest from its lowest site to a site at least 10 Å away, and counts from the lowest site. The search, in r²SCAN, pulled the guest from the low sites in many directions, ran elastic bands between some of them, converged the saddles that mattered, and relaxed to both sides of each. The other methods were run only at the first site and r²SCAN's one or two highest tops, so they can miss their own highest. It's that atom's own barrier, with no field and no other defect. The charge is the whole cell's, and the barrier has no correction for its images. The film's strain energy is that of its atoms as they stand, with the guest taken away, over the untouched film. Its lasting change compares the last site with the first, each emptied and relaxed. Two of the film's atoms count as bonded up to 0.33 Å over their covalent radii's sum, unless both are Si, Ge, B or P and they share two or more N, O or C neighbours. A bond is listed as broken or made only if their distance also changes by over 0.5 Å, and a metal's contacts with metals, Si or Ge aren't listed.", "this_charge's_mean_energy_over_the_stablest_at_mid-gap_eV": {"r²SCAN": 0.0, "HSE06": 0.0}, "mean_barrier_eV": {"r²SCAN": 2.31, "r²SCAN+rVV10": 2.3, "PBEsol": 2.17, "HSE06": 2.39, "DD-PBE0": 2.4}, "methods_spread_percent_of_r²SCAN's": 10, "methods_agree_on_the_cells'_order": true, "rates": {"about": "log₁₀ of the rate a second of such a move, from each method's mean barrier, with an assumed prefactor of 10¹³ a second, no field, and the film and the charge unchanged. An error of 0.2 eV is 1.5 powers of ten at 400 °C.", "100 °C": {"r²SCAN": -18.2, "r²SCAN+rVV10": -18.1, "PBEsol": -16.3, "HSE06": -19.3, "DD-PBE0": -19.4, "r²SCAN's_slowest_and_fastest_cells": [-21.4, -14.9]}, "400 °C": {"r²SCAN": -4.3, "r²SCAN+rVV10": -4.2, "PBEsol": -3.2, "HSE06": -4.9, "DD-PBE0": -5.0, "r²SCAN's_slowest_and_fastest_cells": [-6.1, -2.5]}}, "by_cell": {"cell 1": {"search": "3 paths that a learned potential proposed, 164 pulls and 6 bands met 56 sites and 25 converged saddles, in 10,818 force calls, of which the last 3,628 gained little or nothing.", "barrier_eV": {"r²SCAN": 2.55, "r²SCAN+rVV10": 2.53, "PBEsol": 2.55, "HSE06": 2.71, "DD-PBE0": 2.71, "RPA on r²SCAN's orbitals, at Γ only, with a screening cutoff of 400 eV": 2.74}, "r²SCAN": {"lowest_site": {"film's_bonds_changed": {"broken": {"La–O": 15}, "made": {"La–O": 18}}, "neighbours_Å": "O 2.07, O 2.07, La 3.65", "guest's_Bader_charge_e": 0.43, "cell's_moment_μB": 0, "film's_strain_energy_eV": 0.7, "atoms_within_3.6_Å_of_the_guest_xyz": "O 2.00 -0.35 0.38; O -1.96 0.51 -0.43; O -0.43 0.52 2.67; O 0.80 1.68 -2.35; La 2.44 -0.29 -2.15; La 1.96 0.50 2.68; La -2.61 1.18 1.76; La -1.44 2.86 -1.33"}, "highest_top": {"distance_from_the_lowest_site_Å": 8.9, "film's_bonds_changed_since_then": {"broken": {"La–O": 23}, "made": {"La–O": 19}}, "neighbours_Å": "O 2.30, O 2.32, O 2.53, O 2.57, O 2.68, La 2.70, La 2.77, La 2.99", "guest's_Bader_charge_e": 0.53, "cell's_moment_μB": 0, "highest_filled_level": {"over_the_film's_valence_edge_eV": 0.01, "share_on_the_guest": 0.21}, "film's_strain_energy_eV": 1.46, "atoms_within_3.6_Å_of_the_guest_xyz": "O -2.27 0.27 0.28; O 0.52 0.15 -2.26; O -0.76 -2.35 -0.56; O 0.65 2.47 0.23; O -0.26 -0.79 2.55; La 1.40 0.96 2.10; La -1.83 -0.24 -2.06; O 2.73 -0.27 0.64; La 1.74 -2.40 -0.38; La -1.74 2.69 0.40; O -1.69 2.26 -1.90; La -1.83 -2.49 1.47; La 0.75 2.55 -2.35; O -0.95 2.24 2.64"}, "hops": [{"top_eV": 1.76, "neighbours_at_the_top_Å": "O 2.12, O 2.21, O 2.60, La 2.93, La 3.62", "next_site_eV": 1.21, "neighbours_there_Å": "O 2.20, O 2.33, O 2.51, La 3.00, La 3.01, La 3.16", "guest_moves_Å": 4.8, "film's_largest_move_Å": 1.4, "lesser_sites_passed": 1}, {"top_eV": 2.5, "neighbours_at_the_top_Å": "O 2.17, O 2.20, O 2.56, O 2.65, La 2.90, La 3.05", "next_site_eV": 1.99, "neighbours_there_Å": "O 2.08, O 2.11, O 2.59, O 2.65, La 2.97, La 3.01", "guest_moves_Å": 3.1, "film's_largest_move_Å": 1.8, "lesser_sites_passed": 1}, {"top_eV": 2.43, "neighbours_at_the_top_Å": "O 2.18, O 2.19, O 2.22, La 2.90", "next_site_eV": 1.76, "neighbours_there_Å": "O 2.06, O 2.09, O 2.68, La 2.96, La 3.25", "guest_moves_Å": 0.6, "film's_largest_move_Å": 2.0, "lesser_sites_passed": 1}, {"top_eV": 2.33, "neighbours_at_the_top_Å": "O 2.07, O 2.27, O 2.33, La 3.03, La 3.08, La 3.14", "next_site_eV": 1.98, "neighbours_there_Å": "O 2.03, O 2.07, O 2.71, La 2.93", "guest_moves_Å": 1.2, "film's_largest_move_Å": 1.4}, {"top_eV": 2.55, "neighbours_at_the_top_Å": "O 2.30, O 2.32, O 2.53, O 2.57, O 2.68, La 2.70, La 2.77, La 2.99", "next_site_eV": 1.63, "neighbours_there_Å": "O 2.09, O 2.09, O 2.40, O 2.48, La 3.02", "guest_moves_Å": 3.6, "film's_largest_move_Å": 1.0}], "film's_bonds_changed_at_the_end": {"broken": {"La–O": 22}, "made": {"La–O": 18}}, "lasting_change_in_the_film_eV": 0.0}}, "cell 3": {"search": "92 pulls and 8 bands met 52 sites and 5 converged saddles, in 5,721 force calls, of which the last 3,885 gained little or nothing.", "barrier_eV": {"r²SCAN": 2.07, "r²SCAN+rVV10": 2.06, "PBEsol": 1.79, "HSE06": 2.08, "DD-PBE0": 2.1}, "r²SCAN": {"lowest_site": {"film's_bonds_changed": "none", "neighbours_Å": "O 2.11, O 2.16, O 2.67", "guest's_Bader_charge_e": 0.46, "cell's_moment_μB": 0, "highest_filled_level": {"over_the_film's_valence_edge_eV": -0.03, "share_on_the_guest": 0.25}, "film's_strain_energy_eV": 0.7, "atoms_within_3.6_Å_of_the_guest_xyz": "O 0.73 -1.69 1.02; O -1.28 1.63 -0.60; O 2.02 1.76 0.08; O -0.76 1.56 2.43; La 0.22 3.11 0.85; La -0.49 -0.95 3.06; O -1.69 -2.00 -2.00; O -2.55 -1.01 1.84; La -2.11 0.33 -2.53; La -2.98 1.20 1.08; La 2.87 0.52 -1.75"}, "highest_top": {"distance_from_the_lowest_site_Å": 8.4, "film's_bonds_changed_since_then": {"broken": {"La–O": 4}, "made": {"La–O": 4}}, "neighbours_Å": "O 2.01, O 2.06, La 2.91", "guest's_Bader_charge_e": 0.4, "cell's_moment_μB": 0, "film's_strain_energy_eV": 2.43, "atoms_within_3.6_Å_of_the_guest_xyz": "O 1.28 1.35 -0.76; O -1.57 -1.23 0.50; La -1.84 0.71 2.15; La -1.33 -1.93 -1.89; La 2.11 -0.61 -2.14; O 0.97 -2.64 -1.46; O -2.26 2.34 0.41; La 1.87 2.37 1.41; O 0.05 1.86 2.96"}, "hops": [{"top_eV": 1.26, "neighbours_at_the_top_Å": "O 2.03, O 2.07, La 2.88", "next_site_eV": 0.71, "neighbours_there_Å": "O 2.13, O 2.19, O 2.50, La 3.05, La 3.07", "guest_moves_Å": 2.8, "film's_largest_move_Å": 1.1, "lesser_sites_passed": 1}, {"top_eV": 1.65, "neighbours_at_the_top_Å": "O 2.06, O 2.12, La 2.92, La 3.17", "next_site_eV": 0.12, "neighbours_there_Å": "O 2.12, O 2.16, O 2.62, La 3.04, La 3.32", "guest_moves_Å": 4.9, "film's_largest_move_Å": 1.1, "lesser_sites_passed": 2}, {"top_eV": 2.07, "neighbours_at_the_top_Å": "O 2.01, O 2.06, La 2.91", "next_site_eV": 1.54, "neighbours_there_Å": "O 2.19, O 2.28, O 2.35, La 3.12, La 3.58", "guest_moves_Å": 4.4, "film's_largest_move_Å": 1.8, "lesser_sites_passed": 1}], "film's_bonds_changed_at_the_end": {"broken": {"La–O": 4}, "made": {"La–O": 6}}, "lasting_change_in_the_film_eV": 0.0}}}, "run_times": ["further relaxations at one charge, in r²SCAN at the searches' cutoff, in our DFT code, 2 runs (106 atoms): 98 to 104 s each on one H100.", "a stretch of the search for hops, in r²SCAN at the searches' cutoff, in our DFT code, 3 runs (106 atoms): 397 to 836 s each on one H100.", "searches for saddles and their ends with a learned potential, and not DFT, 2 runs (106 atoms): 287 to 308 s each on one shared H100.", "saddles from proposed paths, in r²SCAN at the searches' cutoff, in our DFT code (106 atoms): 111 s on one H100.", "single points in r²SCAN, with the search for lower states, in our DFT code, 5 runs (105 to 106 atoms): 223 to 1,479 s each on 8 vCPUs (AMD EPYC 9755, Intel Xeon 6975P-C, Intel Xeon Platinum 8488C).", "single points in r²SCAN, then r²SCAN+rVV10, then PBEsol, with the search for lower states, in our DFT code, 5 runs (106 atoms): 183 to 228 s each on 8 vCPUs (AMD EPYC 9755).", "single points in HSE06, then DD-PBE0, with the search for lower states, in our DFT code, 5 runs (106 atoms): 17 to 23 s each on one H100.", "relaxations of the film with the guest taken out, in r²SCAN at the searches' cutoff, in our DFT code, 2 runs (105 atoms): 523 to 727 s each on 4 vCPUs (AMD EPYC 9755).", "single point with r²SCAN, then the RPA, in our DFT code, 3 runs (106 atoms): 66 to 68 s each on one H100.", "bands that could complete a lower chain, in r²SCAN at the searches' cutoff, in our DFT code (106 atoms): 35 s on one H100."]}